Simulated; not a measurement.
{"material": "amorphous Tm₀.₉Zn₀.₁O₁.₄₅ on Ge", "family": "amorphous insulators on silicon, germanium and other cubic channels", "design": {"channel": "Ge", "host": "Tm", "guest": "Zn", "share": 0.1, "nitrogen": 0}, "what": "one periodic stack of amorphous Tm₀.₉Zn₀.₁O₁.₄₅ and Ge(001), with two interfaces", "formula": "Tm46Zn5Ge88O90", "method": "A stack is periodic, with two abrupt interfaces on Ge(001), and has no native oxide, interlayer, hydrogen or fixed charge. The insulator has just enough extra anions to take the electrons of the faces' cut bonds. The insulator was melted and quenched between the faces by the learned potential PET-MAD, with every mass set to 25 u, under restraints that keep the channel whole, its back bonds free of anions, the anions apart and the film unpolarised. Then r²SCAN relaxed it for up to about eight steps at one k-point, with the channel's inner planes held, and lined up the two sides by the potentials at their atoms. The insulator's edges are medians over 6 cells of the glass alone, which PET-MAD quenched and r²SCAN relaxed. They are from PBE0 with 1/ε∞ of exact exchange, in one snapshot of PET-MAD's zero-point and 300 K vibrations. The channel's edges are HSE06's at r²SCAN's lattice, with the valence edge raised as spin–orbit coupling raises r²SCAN's. The code is our DFT code, but for the channel's lattice and spin–orbit shift and the glass's ε∞, which are VASP's.", "check_against_measurements": {"summary": "This method failed its check, against internal photoemission from one group on 12 channels and photoemission from seven groups on silicon. Between channels, a change in the insulator's conduction edge over the channel's valence edge was 0.68 eV off (root mean square), where 0.5 was allowed and predicting no change gives 0.70. A change of insulator was 0.69 eV off for electrons, against 0.64, and 0.87 for holes, against 0.92. Without silica, both were about twice as far off as predicting no change. Against internal photoemission, the conduction edges of insulators other than silica lay 0.5 eV too low on silicon, on average, and 0.5 eV too high on germanium. Barriers for holes were 0.7 eV too high on average, and Al₂O₃'s and HfO₂'s on silicon 0.9 to 2.3 eV too high. Nine of the alloy channels weren't compared, SiGe among them. The channel's gap, which the barrier for electrons subtracts, is unchecked, as are the density, the permittivity and the bonds.", "properties": {}}, "known_limit": "Where our DFT code holds a lanthanide's 4f shell in the core, it uses pslibrary's PAW files with an added f projector. That projector was set by agreement with VASP, so a repeat in VASP isn't wholly independent.", "caveats": ["The potential feels no long-range field, and it sets where the ions near the interface end up, and so the interface's dipole. Melting eight pairs again in r²SCAN moved their mean barriers by up to 0.7 eV, and the standard errors leave that out.", "A stack has a gap if r²SCAN gives it over 0.3 eV at its one k-point. The others are averaged in, and the mean is unsound if they are the majority.", "The learned potential treated Tm as Lu. DFT has Tm with its 4f shell in the core, so the edges leave out any 4f levels.", "By our own rule, a cell is partly crystallised if its cations' strongest Bragg peak is over half a perfect crystal's. Glassy ones have 0.15 to 0.4 of it, and some lie between.", "The hybrid's gaps of these glasses can miss those of real films by about 2 eV either way. Silica's is 9.9 eV against a measured 8.9 (Afanas'ev and Stesmans, 2000)."], "this_stack": {"electron_barrier_ev": 2.652, "hole_barrier_ev": 2.111, "r2scan_gap_at_one_k_point_ev": 0.949}, "mean_of_all_stacks": {"electron_barrier_ev": 2.531, "hole_barrier_ev": 2.23, "percent_with_a_gap": 90.0}, "partly_crystallised": false, "strongest_bragg_peak_of_the_cations": 0.371, "mean_atom_of_the_channel_faces": {"bonds_to_insulator_anions": 2.0, "bonds_to_insulator_cations": 0.062, "bonds_along_the_face": 0.0, "share_with_under_four_bonds": 0.0}, "largest_force_left_ev_angstrom": 1.633, "quench_ps": 14.4, "structure_from_learned_potential": {"lattice_angstrom": [[11.361, 0.0, 0.0], [0.0, 11.361, 0.0], [0.0, 0.0, 31.164]], "sites_fractional": [["Ge", 0.9849, 0.9672, 0.4554], ["Ge", 0.2686, 0.265, 0.4567], ["Ge", 0.0237, 0.5255, 0.4492], ["Ge", 0.2493, 0.7259, 0.4607], ["Ge", 0.5029, 0.0079, 0.4629], ["Ge", 0.7261, 0.2202, 0.4604], ["Ge", 0.4808, 0.4859, 0.4592], ["Ge", 0.7653, 0.7644, 0.4537], ["Ge", 0.1263, 0.3716, 0.41], ["Ge", 0.3758, 0.1213, 0.412], ["Ge", 0.1344, 0.8642, 0.4108], ["Ge", 0.3659, 0.6062, 0.4082], ["Ge", 0.6226, 0.3732, 0.4147], ["Ge", 0.8703, 0.1151, 0.413], ["Ge", 0.6137, 0.8719, 0.4135], ["Ge", 0.8798, 0.6329, 0.4058], ["Ge", 0.9951, 0.2441, 0.3673], ["Ge", 0.2489, 0.9999, 0.366], ["Ge", 0.0044, 0.7559, 0.3625], ["Ge", 0.2437, 0.4923, 0.362], ["Ge", 0.5015, 0.2492, 0.3664], ["Ge", 0.7432, 0.9956, 0.3662], ["Ge", 0.4932, 0.7432, 0.3669], ["Ge", 0.7485, 0.4979, 0.3667], ["Ge", 0.125, 0.125, 0.319], ["Ge", 0.375, 0.375, 0.319], ["Ge", 0.125, 0.625, 0.319], ["Ge", 0.375, 0.875, 0.319], ["Ge", 0.625, 0.125, 0.319], ["Ge", 0.875, 0.375, 0.319], ["Ge", 0.625, 0.625, 0.319], ["Ge", 0.875, 0.875, 0.319], ["Ge", 0.0, 0.0, 0.2734], ["Ge", 0.25, 0.25, 0.2734], ["Ge", 0.0, 0.5, 0.2734], ["Ge", 0.25, 0.75, 0.2734], ["Ge", 0.5, 0.0, 0.2734], ["Ge", 0.75, 0.25, 0.2734], ["Ge", 0.5, 0.5, 0.2734], ["Ge", 0.75, 0.75, 0.2734], ["Ge", 0.125, 0.375, 0.2278], ["Ge", 0.375, 0.125, 0.2278], ["Ge", 0.125, 0.875, 0.2278], ["Ge", 0.375, 0.625, 0.2278], ["Ge", 0.625, 0.375, 0.2278], ["Ge", 0.875, 0.125, 0.2278], ["Ge", 0.625, 0.875, 0.2278], ["Ge", 0.875, 0.625, 0.2278], ["Ge", 0.0, 0.25, 0.1823], ["Ge", 0.25, 0.0, 0.1823], ["Ge", 0.0, 0.75, 0.1823], ["Ge", 0.25, 0.5, 0.1823], ["Ge", 0.5, 0.25, 0.1823], ["Ge", 0.75, 0.0, 0.1823], ["Ge", 0.5, 0.75, 0.1823], ["Ge", 0.75, 0.5, 0.1823], ["Ge", 0.125, 0.125, 0.1367], ["Ge", 0.375, 0.375, 0.1367], ["Ge", 0.125, 0.625, 0.1367], ["Ge", 0.375, 0.875, 0.1367], ["Ge", 0.625, 0.125, 0.1367], ["Ge", 0.875, 0.375, 0.1367], ["Ge", 0.625, 0.625, 0.1367], ["Ge", 0.875, 0.875, 0.1367], ["Ge", 0.9994, 0.0013, 0.0916], ["Ge", 0.2493, 0.259, 0.0878], ["Ge", 0.0004, 0.5052, 0.0889], ["Ge", 0.2491, 0.7542, 0.0886], ["Ge", 0.5021, 0.0049, 0.0877], ["Ge", 0.7529, 0.25, 0.0886], ["Ge", 0.5008, 0.5012, 0.0934], ["Ge", 0.7466, 0.7602, 0.0907], ["Ge", 0.13, 0.3953, 0.0394], ["Ge", 0.3892, 0.1445, 0.0416], ["Ge", 0.1207, 0.8854, 0.0432], ["Ge", 0.3919, 0.6341, 0.0475], ["Ge", 0.6309, 0.3896, 0.047], ["Ge", 0.8931, 0.1336, 0.0436], ["Ge", 0.6417, 0.8957, 0.0408], ["Ge", 0.8795, 0.6438, 0.0467], ["Ge", 0.0245, 0.2484, 0.994], ["Ge", 0.2318, 0.0399, 0.0038], ["Ge", 0.9753, 0.7805, 0.9954], ["Ge", 0.2817, 0.514, 0.9967], ["Ge", 0.5003, 0.2988, 0.9939], ["Ge", 0.7866, 0.0105, 0.9921], ["Ge", 0.5389, 0.7392, 0.0025], ["Ge", 0.7421, 0.5328, 0.0043], ["O", 0.3551, 0.6118, 0.759], ["O", 0.5932, 0.3944, 0.806], ["Tm", 0.2843, 0.9915, 0.7586], ["O", 0.5762, 0.2934, 0.9442], ["O", 0.8628, 0.2368, 0.681], ["O", 0.0892, 0.3075, 0.7181], ["O", 0.7013, 0.6921, 0.499], ["O", 0.6582, 0.691, 0.6243], ["Tm", 0.7596, 0.8559, 0.8327], ["O", 0.3785, 0.4408, 0.59], ["O", 0.6357, 0.4855, 0.5465], ["Tm", 0.2808, 0.2163, 0.8276], ["Zn", 0.214, 0.0388, 0.9028], ["Tm", 0.2797, 0.0084, 0.6444], ["O", 0.9983, 0.1971, 0.5607], ["Tm", 0.5399, 0.2364, 0.7706], ["Tm", 0.3056, 0.7978, 0.9311], ["O", 0.6552, 0.8608, 0.6871], ["Tm", 0.616, 0.5823, 0.7986], ["O", 0.3545, 0.3471, 0.7657], ["O", 0.8812, 0.8939, 0.9702], ["O", 0.1233, 0.6216, 0.4771], ["O", 0.0823, 0.0932, 0.6328], ["Tm", 0.9343, 0.8977, 0.7545], ["O", 0.8286, 0.3703, 0.7597], ["O", 0.1996, 0.8183, 0.5044], ["Tm", 0.2407, 0.4802, 0.7946], ["Tm", 0.3542, 0.8425, 0.546], ["Tm", 0.987, 0.2847, 0.7769], ["O", 0.0002, 0.09, 0.7661], ["Tm", 0.7873, 0.5537, 0.8918], ["O", 0.2508, 0.5928, 0.8461], ["Tm", 0.8068, 0.5337, 0.526], ["Tm", 0.3666, 0.2956, 0.5498], ["O", 0.3107, 0.1603, 0.595], ["O", 0.555, 0.331, 0.7095], ["O", 0.1578, 0.1652, 0.977], ["Zn", 0.7637, 0.2991, 0.9455], ["O", 0.9359, 0.9124, 0.5767], ["Tm", 0.5071, 0.7998, 0.65], ["Tm", 0.736, 0.3958, 0.6996], ["O", 0.0708, 0.5199, 0.769], ["O", 0.4278, 0.9209, 0.6068], ["O", 0.9011, 0.7136, 0.7398], ["O", 0.3654, 0.3516, 0.8678], ["O", 0.2644, 0.6206, 0.9554], ["O", 0.8612, 0.9951, 0.8599], ["O", 0.8979, 0.672, 0.5549], ["O", 0.5657, 0.1142, 0.6441], ["Tm", 0.4798, 0.2822, 0.645], ["O", 0.6294, 0.9495, 0.8733], ["O", 0.3803, 0.3666, 0.4797], ["O", 0.8637, 0.5238, 0.6752], ["O", 0.3724, 0.3893, 0.9754], ["O", 0.0253, 0.0207, 0.5055], ["O", 0.788, 0.5568, 0.8193], ["O", 0.189, 0.8227, 0.7676], ["Tm", 0.9713, 0.8355, 0.8945], ["O", 0.4859, 0.7823, 0.9522], ["O", 0.6356, 0.571, 0.7257], ["O", 0.166, 0.7784, 0.883], ["O", 0.1998, 0.0436, 0.817], ["Tm", 0.147, 0.0956, 0.5576], ["Tm", 0.0255, 0.0779, 0.8419], ["O", 0.8739, 0.863, 0.4767], ["O", 0.7722, 0.2393, 0.5137], ["O", 0.2333, 0.2088, 0.5079], ["O", 0.8621, 0.4299, 0.583], ["Tm", 0.0621, 0.784, 0.5475], ["O", 0.4223, 0.8944, 0.7911], ["O", 0.0172, 0.7116, 0.9475], ["O", 0.7456, 0.1069, 0.9499], ["O", 0.6989, 0.9596, 0.5663], ["Zn", 0.7696, 0.37, 0.8181], ["Tm", 0.278, 0.2848, 0.922], ["Tm", 0.5438, 0.0521, 0.5791], ["Tm", 0.578, 0.7525, 0.89], ["O", 0.1314, 0.3315, 0.8161], ["O", 0.6414, 0.6348, 0.9804], ["Tm", 0.7784, 0.7979, 0.5841], ["Zn", 0.2647, 0.2835, 0.7162], ["O", 0.0612, 0.9885, 0.9005], ["Tm", 0.016, 0.9016, 0.6398], ["O", 0.2769, 0.9631, 0.9579], ["O", 0.5939, 0.5601, 0.8759], ["O", 0.9208, 0.4594, 0.4824], ["O", 0.0739, 0.4292, 0.6337], ["Tm", 0.1385, 0.591, 0.9014], ["O", 0.4033, 0.8852, 0.7008], ["O", 0.629, 0.0984, 0.7334], ["O", 0.4037, 0.8315, 0.8751], ["O", 0.9416, 0.2718, 0.9469], ["O", 0.5886, 0.178, 0.8427], ["O", 0.1256, 0.6536, 0.5914], ["O", 0.9763, 0.5335, 0.8708], ["Tm", 0.9497, 0.6291, 0.8001], ["O", 0.3995, 0.7577, 0.4811], ["O", 0.4664, 0.6989, 0.5636], ["O", 0.4111, 0.6318, 0.6606], ["Tm", 0.2867, 0.7682, 0.8241], ["Tm", 0.9588, 0.5781, 0.6134], ["O", 0.246, 0.1154, 0.7043], ["Tm", 0.4488, 0.4985, 0.7147], ["O", 0.1681, 0.8829, 0.6776], ["Tm", 0.7347, 0.0852, 0.6757], ["O", 0.5311, 0.2387, 0.5682], ["O", 0.6042, 0.755, 0.8191], ["Tm", 0.5516, 0.3651, 0.8737], ["O", 0.6173, 0.1114, 0.4736], ["Tm", 0.5376, 0.5541, 0.5994], ["Tm", 0.0406, 0.1298, 0.6982], ["O", 0.7794, 0.7426, 0.8911], ["Tm", 0.9541, 0.2814, 0.6163], ["O", 0.4066, 0.1196, 0.7885], ["Tm", 0.7695, 0.6956, 0.6898], ["O", 0.7912, 0.1713, 0.6033], ["O", 0.3557, 0.1163, 0.8871], ["O", 0.7571, 0.9132, 0.7691], ["O", 0.8931, 0.7508, 0.6393], ["O", 0.4498, 0.9893, 0.5162], ["Tm", 0.0343, 0.4865, 0.7035], ["O", 0.3356, 0.3895, 0.674], ["O", 0.9107, 0.9809, 0.6894], ["Tm", 0.2631, 0.7417, 0.7122], ["O", 0.1601, 0.6067, 0.6846], ["Zn", 0.5255, 0.6521, 0.5069], ["Tm", 0.242, 0.5284, 0.6294], ["Tm", 0.4663, 0.0107, 0.8466], ["Tm", 0.0119, 0.3405, 0.8851], ["O", 0.1879, 0.9165, 0.5825], ["O", 0.6226, 0.4007, 0.6335], ["Tm", 0.8563, 0.0747, 0.5486], ["O", 0.1502, 0.4153, 0.9247], ["O", 0.7965, 0.469, 0.9572], ["O", 0.9508, 0.8075, 0.8221], ["O", 0.1415, 0.2037, 0.8829], ["Tm", 0.6987, 0.3206, 0.5748], ["Tm", 0.5763, 0.923, 0.7457], ["O", 0.752, 0.3511, 0.8823], ["O", 0.9095, 0.2335, 0.8387], ["Tm", 0.7322, 0.1121, 0.8799]]}, "structure_after_r2scan": {"lattice_angstrom": [[11.361, 0.0, 0.0], [0.0, 11.361, 0.0], [0.0, 0.0, 31.164]], "sites_fractional": [["Ge", 0.9755, 0.964, 0.4542], ["Ge", 0.2658, 0.2536, 0.4574], ["Ge", 0.0251, 0.5205, 0.4495], ["Ge", 0.2145, 0.7489, 0.4611], ["Ge", 0.5132, 0.0049, 0.4642], ["Ge", 0.7235, 0.2217, 0.4601], ["Ge", 0.4826, 0.4685, 0.4621], ["Ge", 0.7639, 0.7539, 0.4548], ["Ge", 0.132, 0.3709, 0.4107], ["Ge", 0.3794, 0.1163, 0.4138], ["Ge", 0.1213, 0.8688, 0.4064], ["Ge", 0.3949, 0.6005, 0.4091], ["Ge", 0.6199, 0.3657, 0.4126], ["Ge", 0.8695, 0.1184, 0.4129], ["Ge", 0.6197, 0.8699, 0.4145], ["Ge", 0.8766, 0.6233, 0.4074], ["Ge", 0.9974, 0.2465, 0.3668], ["Ge", 0.2515, 0.9999, 0.3654], ["Ge", 0.9963, 0.7474, 0.3617], ["Ge", 0.2481, 0.4999, 0.3644], ["Ge", 0.4978, 0.2449, 0.3652], ["Ge", 0.7446, 0.9966, 0.366], ["Ge", 0.4996, 0.7482, 0.3659], ["Ge", 0.7461, 0.4943, 0.3657], ["Ge", 0.125, 0.125, 0.319], ["Ge", 0.375, 0.375, 0.319], ["Ge", 0.125, 0.625, 0.319], ["Ge", 0.375, 0.875, 0.319], ["Ge", 0.625, 0.125, 0.319], ["Ge", 0.875, 0.375, 0.319], ["Ge", 0.625, 0.625, 0.319], ["Ge", 0.875, 0.875, 0.319], ["Ge", 0.0, 0.0, 0.2734], ["Ge", 0.25, 0.25, 0.2734], ["Ge", 0.0, 0.5, 0.2734], ["Ge", 0.25, 0.75, 0.2734], ["Ge", 0.5, 0.0, 0.2734], ["Ge", 0.75, 0.25, 0.2734], ["Ge", 0.5, 0.5, 0.2734], ["Ge", 0.75, 0.75, 0.2734], ["Ge", 0.125, 0.375, 0.2278], ["Ge", 0.375, 0.125, 0.2278], ["Ge", 0.125, 0.875, 0.2278], ["Ge", 0.375, 0.625, 0.2278], ["Ge", 0.625, 0.375, 0.2278], ["Ge", 0.875, 0.125, 0.2278], ["Ge", 0.625, 0.875, 0.2278], ["Ge", 0.875, 0.625, 0.2278], ["Ge", 0.0, 0.25, 0.1823], ["Ge", 0.25, 0.0, 0.1823], ["Ge", 0.0, 0.75, 0.1823], ["Ge", 0.25, 0.5, 0.1823], ["Ge", 0.5, 0.25, 0.1823], ["Ge", 0.75, 0.0, 0.1823], ["Ge", 0.5, 0.75, 0.1823], ["Ge", 0.75, 0.5, 0.1823], ["Ge", 0.125, 0.125, 0.1367], ["Ge", 0.375, 0.375, 0.1367], ["Ge", 0.125, 0.625, 0.1367], ["Ge", 0.375, 0.875, 0.1367], ["Ge", 0.625, 0.125, 0.1367], ["Ge", 0.875, 0.375, 0.1367], ["Ge", 0.625, 0.625, 0.1367], ["Ge", 0.875, 0.875, 0.1367], ["Ge", 0.998, 0.0, 0.0921], ["Ge", 0.2479, 0.2584, 0.0884], ["Ge", 0.0008, 0.5025, 0.0904], ["Ge", 0.2484, 0.7533, 0.0897], ["Ge", 0.5008, 0.0042, 0.0884], ["Ge", 0.7525, 0.2472, 0.0899], ["Ge", 0.5004, 0.5009, 0.0939], ["Ge", 0.7445, 0.7593, 0.0917], ["Ge", 0.124, 0.389, 0.0397], ["Ge", 0.3842, 0.141, 0.0425], ["Ge", 0.1169, 0.8799, 0.0439], ["Ge", 0.3878, 0.631, 0.0481], ["Ge", 0.6267, 0.3815, 0.0484], ["Ge", 0.8864, 0.1281, 0.0439], ["Ge", 0.6361, 0.891, 0.0409], ["Ge", 0.8728, 0.6341, 0.0496], ["Ge", 0.0177, 0.2407, 0.9947], ["Ge", 0.2281, 0.0348, 0.0058], ["Ge", 0.9671, 0.7691, 0.9999], ["Ge", 0.2771, 0.5052, 0.0001], ["Ge", 0.4938, 0.294, 0.9954], ["Ge", 0.7806, 0.0038, 0.9923], ["Ge", 0.5368, 0.7316, 0.003], ["Ge", 0.7388, 0.521, 0.0062], ["O", 0.341, 0.5894, 0.7573], ["O", 0.5806, 0.3841, 0.8058], ["Tm", 0.2687, 0.9748, 0.7588], ["O", 0.5657, 0.2876, 0.9455], ["O", 0.8428, 0.2128, 0.6839], ["O", 0.0749, 0.2847, 0.7204], ["O", 0.7064, 0.6791, 0.5007], ["O", 0.6457, 0.681, 0.6267], ["Tm", 0.7676, 0.8394, 0.8324], ["O", 0.373, 0.4181, 0.5925], ["O", 0.6312, 0.4819, 0.5493], ["Tm", 0.2628, 0.2055, 0.8296], ["Zn", 0.2076, 0.028, 0.9051], ["Tm", 0.2692, 0.9837, 0.6466], ["O", 0.9902, 0.1745, 0.5615], ["Tm", 0.5212, 0.2189, 0.7734], ["Tm", 0.3007, 0.7882, 0.9367], ["O", 0.639, 0.838, 0.6959], ["Tm", 0.6103, 0.5715, 0.7972], ["O", 0.3398, 0.3281, 0.7694], ["O", 0.8743, 0.8825, 0.9741], ["O", 0.1131, 0.6316, 0.4771], ["O", 0.0705, 0.0749, 0.6324], ["Tm", 0.9554, 0.8698, 0.7526], ["O", 0.822, 0.3558, 0.7613], ["O", 0.1943, 0.8322, 0.5085], ["Tm", 0.2352, 0.4706, 0.7991], ["Tm", 0.3547, 0.826, 0.5479], ["Tm", 0.9724, 0.2559, 0.7784], ["O", 0.0181, 0.0638, 0.769], ["Tm", 0.7737, 0.5433, 0.8926], ["O", 0.2122, 0.5997, 0.8461], ["Tm", 0.8106, 0.5013, 0.5251], ["Tm", 0.3577, 0.2735, 0.552], ["O", 0.3016, 0.1337, 0.595], ["O", 0.5454, 0.3085, 0.7115], ["O", 0.152, 0.1591, 0.9797], ["Zn", 0.7529, 0.2882, 0.9453], ["O", 0.9295, 0.8905, 0.5742], ["Tm", 0.4952, 0.7837, 0.6557], ["Tm", 0.7263, 0.3749, 0.7001], ["O", 0.0731, 0.5091, 0.7691], ["O", 0.4235, 0.9003, 0.6077], ["O", 0.8979, 0.6893, 0.7424], ["O", 0.3461, 0.3474, 0.8668], ["O", 0.2554, 0.6076, 0.9584], ["O", 0.8551, 0.9732, 0.8676], ["O", 0.8951, 0.6455, 0.5547], ["O", 0.5626, 0.0917, 0.6489], ["Tm", 0.4705, 0.2601, 0.6481], ["O", 0.6192, 0.9382, 0.8668], ["O", 0.3784, 0.3537, 0.4809], ["O", 0.8521, 0.5048, 0.6761], ["O", 0.3644, 0.3812, 0.9779], ["O", 0.016, 0.0179, 0.5034], ["O", 0.7807, 0.5466, 0.8203], ["O", 0.1581, 0.8091, 0.7696], ["Tm", 0.9583, 0.8264, 0.9026], ["O", 0.487, 0.77, 0.952], ["O", 0.6279, 0.5516, 0.7256], ["O", 0.1512, 0.772, 0.8952], ["O", 0.2037, 0.0, 0.8291], ["Tm", 0.1374, 0.0707, 0.5586], ["Tm", 0.0187, 0.0502, 0.8465], ["O", 0.8714, 0.8555, 0.4758], ["O", 0.7633, 0.2728, 0.5107], ["O", 0.2278, 0.1913, 0.5072], ["O", 0.8549, 0.4099, 0.5843], ["Tm", 0.0577, 0.7577, 0.5489], ["O", 0.4005, 0.8763, 0.7926], ["O", 0.9973, 0.6898, 0.9532], ["O", 0.7361, 0.0939, 0.949], ["O", 0.6946, 0.9364, 0.5657], ["Zn", 0.7559, 0.3627, 0.8179], ["Tm", 0.2671, 0.2753, 0.9241], ["Tm", 0.5457, 0.0332, 0.5833], ["Tm", 0.5657, 0.7486, 0.886], ["O", 0.1092, 0.3187, 0.8186], ["O", 0.6372, 0.6233, 0.9845], ["Tm", 0.7689, 0.7714, 0.5817], ["Zn", 0.2512, 0.2688, 0.7191], ["O", 0.0523, 0.9786, 0.9089], ["Tm", 0.0026, 0.8841, 0.6398], ["O", 0.2796, 0.958, 0.9612], ["O", 0.5814, 0.5537, 0.8732], ["O", 0.9476, 0.4419, 0.4867], ["O", 0.0636, 0.4054, 0.6363], ["Tm", 0.1199, 0.5809, 0.9061], ["O", 0.3688, 0.8629, 0.6994], ["O", 0.6132, 0.0711, 0.7439], ["O", 0.3872, 0.8254, 0.8782], ["O", 0.931, 0.2597, 0.9487], ["O", 0.5692, 0.1713, 0.8446], ["O", 0.1216, 0.6257, 0.5904], ["O", 0.9619, 0.5191, 0.8737], ["Tm", 0.9528, 0.6102, 0.804], ["O", 0.3657, 0.7163, 0.4667], ["O", 0.4586, 0.6775, 0.5603], ["O", 0.4051, 0.6087, 0.6603], ["Tm", 0.2428, 0.7849, 0.832], ["Tm", 0.9527, 0.5553, 0.6147], ["O", 0.2433, 0.1015, 0.7038], ["Tm", 0.4397, 0.4804, 0.7152], ["O", 0.1353, 0.8852, 0.6882], ["Tm", 0.7211, 0.0556, 0.688], ["O", 0.5228, 0.2174, 0.5703], ["O", 0.6046, 0.7514, 0.8126], ["Tm", 0.5365, 0.3545, 0.8729], ["O", 0.6324, 0.1009, 0.4785], ["Tm", 0.5264, 0.5395, 0.6038], ["Tm", 0.0409, 0.1036, 0.6988], ["O", 0.7635, 0.7308, 0.893], ["Tm", 0.9421, 0.2551, 0.6176], ["O", 0.3833, 0.1045, 0.7907], ["Tm", 0.7638, 0.677, 0.6915], ["O", 0.7785, 0.1561, 0.5981], ["O", 0.3477, 0.1155, 0.8913], ["O", 0.7739, 0.902, 0.7699], ["O", 0.8829, 0.7312, 0.6388], ["O", 0.4563, 0.9657, 0.5154], ["Tm", 0.0225, 0.4676, 0.7058], ["O", 0.3249, 0.3701, 0.6761], ["O", 0.8998, 0.9623, 0.6909], ["Tm", 0.2399, 0.7211, 0.7164], ["O", 0.1411, 0.5941, 0.6824], ["Zn", 0.544, 0.6148, 0.5129], ["Tm", 0.2319, 0.5032, 0.6308], ["Tm", 0.4451, 0.002, 0.8481], ["Tm", 0.9991, 0.3245, 0.8844], ["O", 0.1777, 0.8892, 0.5894], ["O", 0.6108, 0.3836, 0.6354], ["Tm", 0.8485, 0.0518, 0.5472], ["O", 0.1343, 0.4012, 0.9264], ["O", 0.7861, 0.4571, 0.9584], ["O", 0.9578, 0.7906, 0.8279], ["O", 0.1306, 0.1888, 0.8845], ["Tm", 0.6865, 0.3077, 0.5761], ["Tm", 0.5781, 0.8891, 0.758], ["O", 0.7395, 0.3392, 0.8825], ["O", 0.8952, 0.2014, 0.8411], ["Tm", 0.7247, 0.1019, 0.8772]]}, "definitions": "The barrier for holes is the channel's valence edge less the insulator's, and that for electrons is the insulator's conduction edge less the channel's. By our own rule, the glass's valence edge passes over one filled level for every 20 anions, which in oxides usually puts it 0.2 to 0.7 eV under the highest, and with nitrogen can put it further. Its conduction edge passes over up to as many empty levels that are spread over fewer than ten atoms.", "run_times": ["r²SCAN and HSE06 on the channel's crystal in our DFT code (8 atoms): 44 s on 16 vCPUs (Intel Xeon).", "melt, quench and vibrations of the glass with PET-MAD, 6 runs (98 atoms): 1,172 to 2,228 s each on 4 vCPUs (AMD EPYC, Intel Xeon).", "r²SCAN relaxation of the glass in our DFT code, 6 runs (98 atoms): 175 to 570 s each on 16 vCPUs (AMD EPYC, Intel Xeon).", "levels of the glass in our DFT code, once with HSE06 and twice with dielectric-dependent PBE0, 6 runs (98 atoms): 226 to 388 s each on 16 vCPUs (AMD EPYC, Intel Xeon).", "melt and quench of the insulator on the channel with PET-MAD, 10 runs (229 atoms): 565 to 1,165 s each on 16 vCPUs (AMD EPYC, Intel Xeon).", "r²SCAN relaxation of the stack in our DFT code, 10 runs (229 atoms): 271 to 561 s each on 16 vCPUs (AMD EPYC, Intel Xeon)."]}